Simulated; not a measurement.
{"formula": "TaCoRh", "space_group": "P6_3/mmc", "property": "magnetic ordering temperature, exchange couplings and magnons", "method": {"name": "r²SCAN linear response, with a classical Monte Carlo", "program": "The DFT code and UppASD 6.0.2"}, "notes": ["The spins are turned slightly, with all the electrons free to relax, and the energy is mapped on E = −Σ J e·e over pairs of unit vectors, so a positive J favours parallel spins.", "The model leaves out anisotropy, which can hold a collinear order against a small gain.", "The Curie–Weiss temperature is much rougher than an ordering temperature, and can have the wrong sign where couplings compete.", "A coupling's neighbours are the number of such pairs that an atom of its first site has, on average.", "The values leave out spin–orbit coupling.", "The remaining notes are on the crystal's structure and ground state.", "r²SCAN puts the magnetic metals Cr, Fe and Co too low in energy beside many of their compounds, so one that has been made can seem unstable, most of all where that element is among its competing phases.", "r²SCAN can give a metal moments that are too large, or that the real one lacks, and can choose the wrong order."], "caution": "Some of these results are doubtful; see the notes after them.", "structure": {"cell": {"a": 4.243, "c": 5.296}, "sites": [["Ta", "2c", "1/3", "2/3", 0.25], ["Co", "2d", "1/3", "2/3", 0.75], ["Rh", "2a", 0, 0, 0]], "relaxed_in": "r²SCAN", "starting_structure": "a calculated one from the Alexandria database"}, "values": {"neel_temperature_K": null, "mean_field_temperature_K": null, "curie_weiss_temperature_K": 98, "model_keeps_the_order": false, "magnon_bandwidth_meV": null, "mean_spins_with_what_they_induce_μB": {"Co": 0.84}, "chief_couplings": [{"pair": "Co–Co", "distance_Å": 3.61, "neighbours": 6, "spins": "opposed", "J_meV": -6.2}, {"pair": "Co–Co", "distance_Å": 4.24, "neighbours": 6, "spins": "parallel", "J_meV": 6.24}, {"pair": "Co–Co", "distance_Å": 5.3, "neighbours": 2, "spins": "parallel", "J_meV": 1.24}, {"pair": "Co–Co", "distance_Å": 5.57, "neighbours": 6, "spins": "opposed", "J_meV": 6.49}, {"pair": "Co–Co", "distance_Å": 7.0, "neighbours": 12, "spins": "opposed", "J_meV": -0.93}, {"pair": "Co–Co", "distance_Å": 10.0, "neighbours": 12, "spins": "parallel", "J_meV": 0.67}]}, "ground_state": {"method": "r²SCAN", "program": "dft", "energy_above_hull_meV_per_atom": 50, "magnetic_order": "antiferromagnetic"}, "notes_on_the_results": {"notes": ["In this calculation it is a metal. The moment on Ta (0.18 μB) counts as induced, and not as a spin. Induced moments are by Hirshfeld's partitioning.", "All of one atom's couplings add up to: Co +47.8 meV. In such a sum each counts as positive where it favours this order. The model fades them out between 12 and 24 Å, and each sum is of the faded ones, though the chief couplings are given whole. In the model, parallel spins lie 11 meV per spin above this order, with the structure held.", "Cooled in UppASD, the model ends in another collinear order, 3.9 meV per spin below this order. That gain is 14.1% of the cooled state's energy. In that state the Co–Co pairs at 4.24 Å that are parallel in this order have a mean cosine of −0.33, and the Co–Co pairs at 5.57 Å that are opposed in this order have a mean cosine of +1.00.", "In a classical Monte Carlo (UppASD) the cooled state orders at 149 K, against 215 K in mean field. Since that state isn't the collinear order that was calculated, neither of its temperatures is given as a value. Couplings from small turns may not hold so far from the calculated order, so they suggest only that turning some spins would lower it. Moments this small change their size as they turn, which the model leaves out, so the temperatures may be wrong by a factor of two or more.", "The response is on a k-mesh of 1,440 points, with a smearing of 0.1 eV.", "A metal's distant couplings converge slowly. In our test on 142 metals of up to 16 atoms, by the force theorem, a k-mesh 1.5 times as fine, with the couplings faded out by 36 Å, changed the mean-field temperature by a median 1%. It changed those stiffnesses and magnon speeds that we would give as values by a median 3%, and one in ten by over 14%, and it reversed the order's stability against small turns in 9 of the metals."]}, "run_times": {"this_property": ["r²SCAN single point (6 atoms, 245 k-points, spin-polarised, light settings): 7 s on 4 vCPUs (AMD EPYC).", "r²SCAN single point with exchange couplings (6 atoms, 1,440 k-points, spin-polarised): 12 min on 8 vCPUs (Intel Xeon).", "UppASD, classical Heisenberg Monte Carlo temperature scan with the model's ground state (2 spins and 1,394 couplings per cell, supercells of some thousands of spins): 5.7 min on 4 vCPUs (Intel Xeon).", "Together these used 2.0 vCPU-hours."]}}